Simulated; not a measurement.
{"formula": "BaWO4", "space_group": "I4_1/a", "property": "the gap in a hybrid made for molecules, with unscreened exchange at long range", "method": {"name": "a long-range corrected hybrid, starting from the crystal as relaxed in r²SCAN", "program": "dft", "settings": {"hybrid": "LC-wPBE"}, "run_in": "LC-ωPBE", "as_run": ["The DFT code calculated the crystal as relaxed in r²SCAN, with no atom moved, in LC-ωPBE, which has no exact exchange at short range and 100% at long range, on PBE."], "in_general": "CAM-B3LYP (Yanai et al., 2004) and LC-ωPBE (Vydrov and Scuseria, 2006) lack a crystal's screening. Spin–orbit coupling and zero-point motion are left out. Allowing for those, in our tests CAM-B3LYP's gaps were 1 to 3 eV too wide in semiconductors and main-group oxides, and LC-ωPBE's 4 to 5, reaching 5 and 7 with partly filled d shells. CAM-B3LYP was within about 1 eV in alkali halides and alkaline-earth fluorides. The DFT code gives the levels and the moments. Our own scripts find the band edges, taking levels between the k-mesh's points from a like hybrid of shorter range."}, "notes": ["The DFT code calculated the crystal as relaxed in r²SCAN, with no atom moved, in LC-ωPBE, which has no exact exchange at short range and 100% at long range, on PBE."], "structure": {"origin_choice": 2, "cell": {"a": 5.644, "c": 12.687}, "sites": [["Ba", "4a", 0, 0.25, 0.125], ["W", "4b", 0, 0.25, 0.625], ["O", "16f", 0.125, 0.0196, 0.7036]], "relaxed_in": "r²SCAN", "starting_structure": "a calculated one from the Materials Project"}, "values": {"band_gap_by_LC-ωPBE_in_eV": 11.96}, "notes_on_the_results": {"notes": ["Band gap (LC-ωPBE): 11.96 eV, indirect, from Γ to the zone-boundary point k = (0, 0, 1). The least direct gap is 12.05 eV, at Γ. r²SCAN's own gap is 5.25 eV, and its least direct gap is 5.29 eV. Here k is in the reciprocal axes of the conventional cell."]}, "run_times": {"this_calculation": ["LC-ωPBE single point (12 atoms, 32 k-points): 16 s on 16 vCPUs (Intel Xeon).", "The DFT code, double-range-separated hybrid single point with band energies (12 atoms, 32 k-points, bands at 5 k-points): 40 s on 16 vCPUs (AMD EPYC).", "Together these used 15 vCPU-minutes."]}}